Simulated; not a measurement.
{"formula": "IrSn", "space_group": "P6_3/mmc", "property": "Mössbauer parameters", "of": {"nucleus": "193Ir"}, "method": {"name": "r²SCAN", "program": "dft", "known_error": "These runs use's own PAW data, which differ from the ground state's."}, "notes": ["Spin–orbit coupling is left out, which can move the gradients at and beside Ir and Sn. In our tests it moved some heavy elements' by next to nothing, and Bi's in Bi₂Se₃ by over half."], "values": {"sites": {"Ir": {"isomer_shift_mm_per_s": -0.25, "quadrupole_splitting_mm_per_s": -5.21, "Vzz_1e21_V_per_m2": -33.8, "asymmetry": 0, "Vzz_axis": "along c (towards a neighbouring Ir)"}}}, "structure": {"cell": {"a": 3.99, "c": 5.634}, "sites": [["Ir", "2a", 0, 0, 0], ["Sn", "2c", "1/3", "2/3", 0.25]], "relaxed_in": "r²SCAN", "starting_structure": "a calculated one from the Open Quantum Materials Database"}, "ground_state": {"method": "r²SCAN", "program": "dft", "energy_above_hull_meV_per_atom": 0, "magnetic_order": "none"}, "notes_on_the_results": {"notes": ["The parameters are for atoms at rest. Velocities are for the γ ray of 73 keV. The splitting has the sign of eQVzz, for the ground level's tabulated quadrupole moment Q of +751 mb (Stone, IAEA, INDC(NDS)-0833, 2021).", "By Löwdin's projections in the DFT code, Ir's d orbitals hold 8.23 electrons, and dxy + dx²−y² − (dxz + dyz)/2 − dz² is +0.16, with z along the axis of Vzz. These counts move charge from anions to cations, so they compare only between sites with like neighbours, and to about 0.03 electron. A positive imbalance makes Vzz more positive, but uneven p orbitals, which aren't counted, often outweigh it.", "The isomer shift is against Ir metal, from the density at the nucleus by a straight line that is fitted to the measured shifts of 7 sites. So few sites make the known error itself unsure, and five of them are complex ions, which we calculated in salts of our own choice.", "The remaining notes are on the crystal's structure and ground state.", "The crystal's relaxation began in space group Pnma with 8 atoms in the primitive cell, and ended within 0.03 Å of the higher symmetry of space group P6_3/mmc."]}, "run_times": {"this_property": ["r²SCAN single point with electric field gradients (4 atoms, 15,680 k-points): 98 s on 4 vCPUs (Intel Xeon).", "r²SCAN single point with electric field gradients on a coarser k-mesh as a check (4 atoms, 6,615 k-points): 28 s on 4 vCPUs (Intel Xeon).", "r²SCAN single point (4 atoms, 3,468 k-points): 19 s on 4 vCPUs (Intel Xeon).", "Together these used 9.7 vCPU-minutes."]}}